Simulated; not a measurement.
{"formula": "Mg2FeRh4Sn", "space_group": "P4/mmm", "property": "magnetocrystalline anisotropy and orbital moments", "method": {"name": "r²SCAN with spin–orbit coupling, in the projected form, by second variation, summed by tetrahedra", "program": "dft", "known_error": "On 20 ferromagnetic metals in our tests, given their measured structures and orders, it had the measured easy direction for 16 and the anisotropy constant within a factor of two for 10, but another order can reverse its sign. r²SCAN has no unique form for spins that can tilt. On 60 random magnets with small cells, in the DFT code but with smearing, older PAW data and coarser k-meshes, the spin–orbit part in its multicollinear form, which we trust less, differed from the projected form's by a median of 21%, and had the other sign for 6. In the projected form, second variation came within 10% of self-consistent runs for 56 of the 58 of those that had both."}, "notes": ["The anisotropy is for 0 K, and includes the dipolar energy. We haven't tested the orbital moments against measurements.", "The remaining notes are on the crystal's structure and ground state.", "r²SCAN puts the magnetic metals Cr, Fe and Co too low in energy beside many of their compounds, so one that has been made can seem unstable, most of all where that element is among its competing phases.", "r²SCAN can give a metal moments that are too large, or that the real one lacks, and can choose the wrong order."], "values": {"anisotropy_constant_MJ_per_m3": -0.25, "anisotropy_energy_meV_per_magnetic_atom": -0.18, "easy_plane_at_right_angles_to": "c", "direction_is_clear_of_the_k_point_error": true, "field_that_turns_it_out_of_the_plane_T": 1.4, "spin_magnetisation_T": 0.46, "orbital_moments_μB": {"spins along c": {"Fe": 0.06, "Rh": 0.019}, "spins along a": {"Fe": 0.057, "Rh": 0.018}}}, "structure": {"cell": {"a": 4.359, "c": 6.186}, "sites": [["Mg", "1a", 0, 0, 0], ["Mg", "1d", 0.5, 0.5, 0.5], ["Fe", "1b", 0, 0, 0.5], ["Rh", "4i", 0, 0.5, 0.2581], ["Sn", "1c", 0.5, 0.5, 0]], "relaxed_in": "r²SCAN", "starting_structure": "a calculated one from the Open Quantum Materials Database"}, "ground_state": {"method": "r²SCAN", "program": "dft", "energy_above_hull_meV_per_atom": 24, "magnetic_order": "ferromagnetic"}, "notes_on_the_results": {"notes": ["Spin–orbit coupling is added to the collinear state by second variation. In r²SCAN the spin moments within atomic spheres are Fe 3.53, Rh 0.35 μB. The magnetic atoms are taken to be those of Fe.", "The spins lie in the plane at right angles to c. Along c they cost 0.181 meV per magnetic atom more, so K = −0.247 MJ/m³, to within about 0.022 from the k-points and how they are summed.", "In meV per magnetic atom, the energy along a less that along c is made of −0.174 from spin–orbit coupling in second variation with smearing, +0.008 from removing the smearing and −0.016 from the dipolar fields between the atoms (without a sample's shape). Half the change in each element's spin–orbit energy is Mg +0.000, Fe +0.105, Rh −0.252, Sn −0.013. That splits what two elements cause together equally between them, and would add up to the first part if second order were exact.", "Orbital moments are means over a site's atoms, projected on orthogonalised (Löwdin) atomic orbitals, in second variation, and positive where parallel to the atom's spin.", "As a magnet it has no easy axis, and so no magnetic hardness.", "The dipolar part is summed over the spin density of the run without spin–orbit coupling. It leaves out each atom's field on itself, taking an atom to be all the points that lie nearest to it.", "In its projected form, r²SCAN sees the spin density only along the direction that is being tested, so a tilt of the spins away from that direction has no exchange field.", "The finest k-mesh has 3,456 points. The directions' energies are summed on it by tetrahedra, which have no smearing but converge more slowly with the k-mesh. The density, the spin and orbital moments and the elements' shares have a Gaussian smearing of 0.1 eV. The PAW data and the cutoff, of 561 eV, are the defaults of the DFT code."]}, "run_times": {"this_property": ["r²SCAN single point (8 atoms, 432 k-points, spin-polarised): 46 s on 4 vCPUs (Intel Xeon).", "NumPy and SciPy, dipolar sum over the spin density: 7 s on 4 vCPUs (Intel Xeon).", "r²SCAN single point with force-theorem magnetic anisotropy, continued from the converged state (8 atoms, 432 k-points, 3,456-point k-mesh for the non-self-consistent bands, spin-polarised): 5.8 min on 4 vCPUs (Intel Xeon).", "Together these used 27 vCPU-minutes."]}}